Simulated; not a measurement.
{"formula": "Y8P3OSe4", "space_group": "R-3m", "property": "electric field gradients and quadrupole couplings", "method": {"name": "r²SCAN", "program": "dft", "known_error": "In our tests on 74 crystals, 83 quadrupole couplings of various elements lay typically 10% from the measured ones, and within 25% four times in five, though small ones can be far off."}, "notes": ["The gradients are for atoms at rest. Vzz is the tensor's principal value of largest size. A coupling is the size of eQVzz/h, for the isotope's tabulated quadrupole moment Q (Stone, IAEA, INDC(NDS)-0833, 2021). A site's number counts its element's sites in the structure's order."], "caution": "Some of these results are doubtful; see the notes after them.", "values": {"sites": {"Y1": {"Vzz_1e21_V_per_m2": 0.69, "asymmetry": 0.0}, "Y2": {"Vzz_1e21_V_per_m2": 6.68, "asymmetry": 0.08}, "P": {"Vzz_1e21_V_per_m2": -0.72, "asymmetry": 0.88}, "O": {"Vzz_1e21_V_per_m2": 0.6, "asymmetry": 0.0, "Vzz_axis": "along c", "isotope": "17O", "quadrupole_coupling_size_MHz": 0.371, "highest_NQR_line_MHz": 0.111}, "Se1": {"Vzz_1e21_V_per_m2": 0.82, "asymmetry": 0.0}, "Se2": {"Vzz_1e21_V_per_m2": 4.49, "asymmetry": 0.21}}}, "structure": {"cell": {"a": 7.878, "c": 19.931}, "sites": [["Y", "6c", 0, 0, 0.2424], ["Y", "18h", 0.161, 0.839, 0.5728], ["P", "9d", 0.5, 0, 0.5], ["O", "3b", 0, 0, 0.5], ["Se", "3a", 0, 0, 0], ["Se", "9e", 0.5, 0, 0]], "relaxed_in": "r²SCAN", "starting_structure": "a calculated one from the Alexandria database"}, "ground_state": {"method": "r²SCAN", "program": "dft", "energy_above_hull_meV_per_atom": 101, "magnetic_order": "none"}, "notes_on_the_results": {"notes": ["By Löwdin's projections, O's p orbital along the axis of Vzz holds 1.67 electrons, and the two across it 1.67 each on average. These counts move charge from anions to cations, so they compare only between sites with like neighbours, and to about 0.03 electron. In our tests an imbalance of under 0.2 electron followed the gradient poorly.", "At Y1, Y2, P, Se1 and Se2, a coarser mesh of k-points may change the gradient by up to a quarter, or by 0.04 × 10²¹ V/m² where it is small.", "Where the asymmetry is near 1, Vzz's sign and axis say little."]}, "run_times": {"this_property": ["r²SCAN single point with electric field gradients, 2 runs (16 atoms): 12 s (320 k-points) and 17 s (8×8×8 k-mesh) on 16 vCPUs (Intel Xeon).", "r²SCAN single point (16 atoms, 700 k-points): 15 s on 16 vCPUs (AMD EPYC).", "Together these used 12 vCPU-minutes."]}}